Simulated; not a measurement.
{"formula": "MgZrRh2", "space_group": "P4/mmm", "property": "optical response and colour of a metal", "method": {"name": "r²SCAN", "program": "dft", "known_error": "In our tests on 21 metals, its reflectance near 633 nm missed the measured one by 4 percentage points in the median, but by 19 to 28 in copper, TiN and AuAl₂, and in an earlier test by 38 in VN."}, "notes": ["The spectrum is that of independent particles, without local fields or spin–orbit coupling. The free electrons' damping isn't calculated, but taken as 0.1 eV. The transitions between bands are smeared by 0.1 eV, and their lifetimes, which would smooth peaks and dips, are left out.", "A reflectance is a flat surface's at normal incidence, and the colour is that of its mirror reflection in daylight. They and ε are means over polarisations. The film is free-standing and has that mean ε, and the sunlight is AM1.5G. The sphere is far smaller than the wavelength, and a value for a range is a mean over photon energy. The dip is the lowest clear local minimum from 390 to 750 nm, and its place is only rough.", "The lowest plasmon is taken as the first energy at which ε₁ rises through zero with an ε₂ under 2, or under 5 if that zero is sharp. The strongest peak of energy loss can lie far higher. Over 8 eV ε₁ often grazes zero, so the plasmon can be many eV wide, and another zero could have counted. Its energy hasn't been tested against measurement."], "structure": {"cell": {"a": 3.239, "c": 6.224}, "sites": [["Mg", "1a", 0, 0, 0], ["Zr", "1b", 0, 0, 0.5], ["Rh", "2h", 0.5, 0.5, 0.2514]], "relaxed_in": "r²SCAN", "starting_structure": "a calculated one from the Open Quantum Materials Database"}, "values": {"unscreened_plasma_energy_of_free_electrons_eV": 3.19, "polarisation_of_plasmon_and_onset": "none, as they are those of the mean ε", "lowest_plasmon_eV": 12.63, "interband_onset_eV": null, "reflectance_percent": {"450 nm": 41, "550 nm": 48, "633 nm": 55, "650 nm": 56}, "permittivity_at_633_nm": {"ε1": -3.3, "ε2": 17}, "dip_in_reflectance": {"wavelength_nm": 410, "reflectance_percent": 39}, "interband_ε2": {"0.5 eV": 55, "0.75 eV": 48, "1 eV": 42, "1.25 eV": 37, "1.5 eV": 29, "2 eV": 16, "3 eV": 11, "5 eV": 13}, "plasmonic_quality_−ε1/ε2_at_633_nm": 0.19, "colour_CIELAB": {"L*": 75, "a*": 3, "b*": 8, "C*": 9}, "sunlight_absorbed_by_an_opaque_piece_percent": 43, "daylight_through_a_10_nm_film_percent": 31, "width_of_hyperbolic_range_eV": 0.0, "absorption_of_a_small_sphere_in_water_um2_per_um3": {"400 to 700 nm": 17, "700 to 1350 nm": 4.7}, "mean_interband_ε2_from_800_to_2500_nm": 42}, "ground_state": {"method": "r²SCAN", "program": "dft", "energy_above_hull_meV_per_atom": 29, "magnetic_order": "none"}, "notes_on_the_results": {"notes": ["The mean ε₁ first rises through zero at 0.62 eV, but with an ε₂ of 56 that is too damped to count as a plasmon. The lowest zero that is sharp, or has little loss, is the plasmon at 12.63 eV.", "Up to 8 eV, the mean ε₂ of the transitions between bands has a local peak of 15 at 4.5 eV. It is already over 1 at 0.3 eV, the lowest energy that is looked at, so no onset is given. A clear window, in which it stays under 1 just above the plasmon, is looked for only where the plasmon lies under 5 eV.", "At 633 nm, depending on the polarisation, it reflects 54% across c and 58% along c, a contrast of 4 points.", "The absorption of a small sphere of it in water has no strong, clear peak between 0.5 and 5 eV, but rises to 42 μm² per μm³ by 5 eV. The sphere's plasmon needs ε₁ near −3.5 and a small ε₂.", "From 0.42 eV to 1.04 eV, ε₁ is negative for one polarisation and positive for another, and that is the widest of several such stretches. But to count as hyperbolic it has to be larger in size than ε₂ in both, and no such range is 0.05 eV wide. Within that stretch it comes nearest at 0.48 eV, where ε is −26 + 77i across c and 15 + 40i along c.", "The remaining notes are on the crystal's structure and ground state.", "The crystal lies 29 meV per atom above another structure of this formula, one from the Materials Project in space group Fm-3m."]}, "run_times": {"this_property": ["r²SCAN single point with independent-particle optics (4 atoms, 968 k-points, 484-point k-mesh for the optics, 65 bands, k·p interpolation between the k-points): 35 s on 4 vCPUs (Intel Xeon)."]}}